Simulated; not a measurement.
{"material": "amorphous Sb₂₇Ge₂₁As₁₄S₃₈", "nominal_atomic_percent": {"As": 14.0, "Ge": 21.0, "S": 38.0, "Sb": 27.0}, "how_its_cells_were_made": "A learned potential (a NEP) cooled 6 melts of about 100 atoms (starting temperature 1200 K) at 0.7 K/ps, under 0.3 GPa, and another, PET-MAD, annealed them. VASP, in r²SCAN+rVV10 without spin, then relaxed each glass's atoms and volume at 0 K. The melts were cooled under a load, which was chosen to bring six trial glasses near their measured densities. So fast a quench leaves more disorder than a real glass has, and the composition may really crystallise or unmix.", "cell": "Number 3 of 6. One cell's values scatter about the glass's.", "atoms_in_the_cell": {"As": 14, "Ge": 20, "S": 37, "Sb": 26}, "structure": {"method": "A learned potential's quench, last relaxed in r²SCAN+rVV10 by our DFT code.", "cubic_cell_side_angstrom": 13.833, "positions_angstrom": {"As": [[0.75, 9.92, 3.62], [9.5, 8.87, 6.89], [0.87, 10.05, 8.66], [2.34, 6.2, 5.03], [9.66, 5.11, 5.86], [9.77, 4.81, 11.4], [4.92, 6.45, 1.47], [0.96, 3.6, 7.23], [10.85, 11.81, 12.65], [7.83, 7.26, 3.48], [12.06, 12.41, 6.2], [6.04, 8.48, 2.32], [0.91, 0.11, 8.88], [6.28, 6.99, 5.41]], "Ge": [[8.88, 12.72, 0.01], [4.71, 11.68, 8.46], [7.72, 1.96, 2.07], [7.4, 9.57, 0.58], [12.4, 7.54, 12.73], [3.71, 2.13, 4.73], [0.02, 10.67, 5.99], [0.81, 1.83, 10.69], [13.26, 11.03, 1.9], [5.32, 12.06, 0.0], [4.88, 8.23, 7.94], [11.02, 9.49, 13.59], [11.65, 3.24, 11.49], [6.06, 4.55, 5.71], [1.05, 4.11, 4.83], [2.27, 11.66, 0.23], [2.68, 11.05, 7.31], [10.48, 0.4, 9.29], [8.22, 6.78, 6.85], [6.88, 1.15, 4.49]], "S": [[4.64, 9.84, 9.84], [7.14, 13.54, 12.6], [6.21, 10.19, 12.68], [9.64, 11.03, 10.98], [8.25, 0.63, 9.19], [12.79, 13.09, 2.63], [1.73, 2.31, 3.66], [3.41, 12.42, 12.36], [5.5, 5.18, 11.98], [12.7, 4.32, 4.16], [7.95, 13.04, 5.17], [2.87, 2.7, 11.01], [8.09, 11.46, 1.7], [4.76, 0.22, 4.19], [6.2, 2.8, 0.61], [7.54, 6.37, 8.97], [5.04, 13.55, 9.52], [11.2, 1.9, 7.8], [2.26, 13.05, 1.99], [9.22, 3.72, 2.39], [9.45, 0.98, 0.71], [0.6, 7.61, 13.63], [9.08, 8.32, 13.59], [3.42, 9.24, 6.26], [0.15, 11.1, 13.62], [4.98, 3.8, 3.9], [10.4, 1.23, 4.43], [1.8, 12.41, 5.77], [11.47, 9.69, 1.97], [13.39, 3.67, 10.2], [3.39, 9.94, 1.12], [12.76, 7.48, 10.54], [0.46, 1.06, 12.76], [6.65, 10.85, 7.57], [2.18, 4.18, 0.65], [12.34, 3.66, 13.6], [11.2, 1.0, 11.37]], "Sb": [[1.03, 7.33, 3.0], [13.44, 11.95, 10.05], [7.3, 12.48, 10.32], [8.85, 9.56, 4.45], [2.36, 9.27, 10.75], [11.17, 2.2, 2.32], [10.64, 12.67, 3.95], [10.94, 11.67, 8.6], [3.08, 6.7, 9.5], [7.24, 3.9, 9.27], [3.23, 2.15, 7.37], [12.07, 6.66, 3.57], [2.7, 2.02, 13.41], [4.7, 4.45, 8.0], [13.25, 0.98, 6.78], [8.15, 3.08, 6.6], [11.61, 5.42, 7.61], [10.39, 6.91, 9.84], [6.89, 5.11, 0.18], [3.13, 11.18, 3.36], [11.96, 7.95, 6.26], [1.69, 5.62, 12.53], [1.13, 6.35, 7.46], [6.45, 11.11, 5.12], [10.8, 5.61, 13.77], [4.18, 7.13, 12.79]]}}, "density": {"method": "The volume that VASP's r²SCAN+rVV10 gave after the learned potential's quench.", "known_error": "It was about 4% under the measured density in 32 chalcogenide glasses and films.", "g_per_cm3": 4.3}, "thermal_conductivity": {"method": "Calculated by the harmonic theory of Allen and Feldman, in r²SCAN+rVV10 without spin, by our plane-wave PAW DFT code. That relaxed the cell's atoms again at its volume, to 0.003 eV/Å, and found its force constants by perturbation theory, at 300 eV and Γ. They were interpolated to 4×4×4 wavevectors, with the long-ranged forces of the Born charges. A mode's diffusivity sums its couplings to the others by the heat flux, and we gave that sum's delta function a Gaussian's standard deviation of 0.51 meV, which is four spacings of the lower half of the modes. The modes have Bose–Einstein statistics, and the structure is frozen at every temperature. Anharmonicity, the long free paths of sound waves, any electrons' heat and a film's interfaces are left out.", "known_error": "It usually reads low, and it failed its check on changes. For about 35 chalcogenide glasses and films at room temperature, it gave a median of about 0.75 of the measured value, and 0.6 to 1.15 for eight in ten. Most bulk selenides read about 0.7, as did Ge₂Sb₂Te₅, the best-measured film, while one laboratory's films and two Te-rich glasses mostly read high. It followed the changes among bulk Ge–Ga–Se glasses, but among like tellurides it did worse than assuming none. Other temperatures are unchecked, and many such glasses soften or crystallise below 600 K.", "at_300_k_w_per_m_k": 0.167, "along_x_y_and_z_at_300_k_w_per_m_k": [0.18, 0.164, 0.157], "by_temperature_w_per_m_k": {"100 K": 0.143, "150 K": 0.156, "200 K": 0.162, "250 K": 0.165, "300 K": 0.167, "400 K": 0.169, "500 K": 0.17, "600 K": 0.17}}, "dielectric_response": {"method": "Perturbation theory in r²SCAN+rVV10 by our DFT code, on one shifted k-point, with the ions' part from the harmonic modes at Γ. One soft mode can dominate that part in a cell.", "known_error": "These weren't checked against measurements, and defect levels in a quenched cell's gap can inflate them. In 99 chalcogenide cells the electronic constant was a median 6% above that of a method in VASP, and the static one 9%. In this cell, the program warned that the k-points may be too few for this response.", "electronic_dielectric_constant": 10.7, "static_dielectric_constant": 16.4, "mean_born_charges_e": {"As": -0.63, "Ge": 2.28, "S": -2.07, "Sb": 1.53}}, "run_times": ["r²SCAN+rVV10 relaxation, perturbation theory with a field and Allen–Feldman sums in our DFT code (97 atoms): 628 s on 16 vCPUs (AMD EPYC)."]}